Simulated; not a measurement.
{"formula": "Ag2CuMnO4", "space_group": "P2/m", "property": "lattice thermal conductivity", "of": {"temperature_K": 300}, "method": {"name": "the phonons' Boltzmann equation with three-phonon, four-phonon and isotope scattering but none by spins, and wave-like tunnelling between branches, on forces from r²SCAN+U", "program": "The DFT code, phono3py 4.13 and FourPhonon 1.3, with our own scripts for the force constants", "known_error": "In our test of r²SCAN near 300 K on 44 crystals that are bonded in three dimensions, it lay typically 13% above single crystals' measured values and 50% above polycrystals', and one in ten was off by a factor of 2. None of those was a metal or a magnet, or held hydrogen."}, "notes": ["The conductivity is a mean over directions, for the perfect lattice as it is at 0 K, whether or not that survives to this temperature.", "The force constants were fitted to the forces in 86 randomly displaced supercells, with Born charges found by perturbation theory with PBEsol+U, on the crystal as relaxed in that, with a U of 7 eV on Cu and 3.9 eV on Mn.", "The forces are those of the antiferromagnetic state that was calculated, at 0 K. Heat that the spins carry is left out, and so is their scattering of phonons. That scattering would lower the lattice's part, above all where the spins are disordered. In our test at 300 K, MnF₂, MnO and MnTe, and NiO and Fe₂O₃ with a U, came out at 0.7 to 1.4 times their measured conductivities, but Cr₂O₃ at 3.4 times.", "The strongest bonds set the cubic forces' share, which says little of a loosely held atom.", "The carriers' medians are weighted by the heat that each mode carries, and that of the free path needn't be the product of the other two. These medians follow whichever modes still carry the heat, so more scattering can raise them.", "The carriers' speed along a direction is only its part that way, and the figures that name no direction are of the mean.", "Branches are counted from the lowest at each wavevector.", "The phonons' mesh has 1,377 wavevectors, and a listed mode's share of the heat is that of all its equivalent wavevectors together. The modes nearest Γ also stand for the longer waves that the mesh misses, so their shares, and those of the lowest frequencies, depend on the mesh. The four-phonon rates are sampled at random, so the lifetime and share of a mode that is scattered mostly that way can be far off.", "Tunnelling between branches is in the conductivity, and is left out of the shares of the heat and of the medians.", "The grains' walls are taken to scatter every phonon. The values by axis within one grain include tunnelling.", "The crystal is taken as perfectly ordered, and any mixing of its elements on one kind of site, as in a solid solution, would usually lower the conductivity, and greatly if their masses differ widely.", "An element's sites are numbered in the order in which the structure lists them.", "The heat capacity and the diffusivity too are the vibrations' alone.", "Wavevectors q are in the reciprocal axes of the conventional cell.", "The remaining notes are on the crystal's structure and ground state.", "r²SCAN binds monovalent Cu in oxides too weakly against divalent Cu and the metal, by about 0.1 eV for each Cu atom in our test against measurement. So it makes Cu₂O unstable against CuO and Cu, though the real one is stable.", "r²SCAN+U can choose the wrong magnetic order, or give one to a crystal that really has none."], "caution": "The crystal's structure or ground state is in some doubt; see the notes after the results.", "values": {"conductivity_W_per_m_K": 13, "conductivity_by_axis_W_per_m_K": {"a": 6.6, "b": 20, "c": 14}, "principal_conductivities_W_per_m_K": [5.9, 14, 20], "isotopically_pure_conductivity_W_per_m_K": 14, "conductivity_in_100_nm_grains_W_per_m_K": 9.4, "conductivity_by_axis_within_one_100_nm_grain_W_per_m_K": {"a": 4.8, "b": 16, "c": 8.6}, "frequency_below_which_heat_is_carried_in_100_nm_grains_cm-1": {"50%": 121, "90%": 296}, "percent_of_heat_by_the_lowest_three_branches_in_100_nm_grains": 34, "lattice_thermal_diffusivity_mm2_per_s": 4.9, "isochoric_heat_capacity_MJ_per_m3_K": 2.75, "heat_carriers": {"median_free_path_nm": 20, "median_speed_km_per_s": 2.9, "median_lifetime_ps": 7.4, "percent_of_heat_capacity_that_carries_half_the_heat": 3.6}, "heat_carriers_along_the_best_direction": {"median_speed_km_per_s": 2.3, "median_lifetime_ps": 5.9, "percent_of_heat_capacity_that_carries_half_the_heat": 3.9}, "heat_carriers_along_the_worst_direction": {"median_speed_km_per_s": 1.8, "median_lifetime_ps": 7.8, "percent_of_heat_capacity_that_carries_half_the_heat": 1.3}, "frequency_below_which_heat_is_carried_cm-1": {"50%": 92, "90%": 257}, "percent_of_heat_by_frequency_cm-1": {"0 to 50": 33, "50 to 100": 19, "100 to 150": 21, "150 to 200": 11, "200 to 250": 5, "250 to 300": 4, "300 to 350": 2, "350 to 400": 2, "over 400": 4}, "percent_of_heat_by_branch": {"1": 16, "2": 17, "3": 14, "4": 4, "5": 4, "6": 7, "7 to 24": 37}, "modes_that_carry_the_most_heat": [{"branch": 3, "at": "q = (0, 0, 1/9)", "equivalent_wavevectors": 2, "frequency_cm-1": 45, "speed_km_per_s": 7.3, "lifetime_ps": 51, "percent_of_heat": 2.1}, {"branch": 3, "at": "q = (0, 1/17, 1/9)", "equivalent_wavevectors": 4, "frequency_cm-1": 50, "speed_km_per_s": 5.6, "lifetime_ps": 33, "percent_of_heat": 1.6}, {"branch": 1, "at": "q = (2/9, 1/17, −1/9)", "equivalent_wavevectors": 4, "frequency_cm-1": 30, "speed_km_per_s": 4.3, "lifetime_ps": 57, "percent_of_heat": 1.3}, {"branch": 2, "at": "q = (1/9, 1/17, −1/9)", "equivalent_wavevectors": 4, "frequency_cm-1": 33, "speed_km_per_s": 4.0, "lifetime_ps": 50, "percent_of_heat": 1.3}, {"branch": 1, "at": "q = (0, 1/17, 0)", "equivalent_wavevectors": 2, "frequency_cm-1": 10, "speed_km_per_s": 1.5, "lifetime_ps": 540, "percent_of_heat": 1.2}, {"branch": 3, "at": "q = (0, 1/17, 0)", "equivalent_wavevectors": 2, "frequency_cm-1": 40, "speed_km_per_s": 5.0, "lifetime_ps": 52, "percent_of_heat": 1.2}, {"branch": 2, "at": "q = (0, 1/17, 1/9)", "equivalent_wavevectors": 4, "frequency_cm-1": 36, "speed_km_per_s": 3.6, "lifetime_ps": 58, "percent_of_heat": 1.2}, {"branch": 1, "at": "q = (1/9, 1/17, 0)", "equivalent_wavevectors": 4, "frequency_cm-1": 16, "speed_km_per_s": 4.0, "lifetime_ps": 46, "percent_of_heat": 1.1}], "heat_capacity_weighted_anharmonic_linewidth_percent_of_frequency": 1.6, "cubic_forces_at_classical_thermal_displacements_percent_of_harmonic": 16, "four_phonon_percent_of_heat_carrying_phonons_scattering": 17, "tunnelling_percent_of_conductivity": 2}, "structure": {"cell": {"a": 5.434, "b": 2.9, "c": 6.46, "beta": 109.58}, "sites": [["Ag", "1a", 0, 0, 0], ["Ag", "1e", 0.5, 0.5, 0], ["Cu", "1f", 0, 0.5, 0.5], ["Mn", "1g", 0.5, 0, 0.5], ["O", "2m", 0.1261, 0, 0.353], ["O", "2n", 0.4552, 0.5, 0.6742]], "relaxed_in": "r²SCAN+U (U = 1.7 eV on Mn)", "starting_structure": "a calculated one from the Materials Project"}, "ground_state": {"method": "r²SCAN+U", "program": "dft", "energy_above_hull_meV_per_atom": 5, "magnetic_order": "antiferromagnetic", "kind_of_order_is_decided_in_this_method": false}, "notes_on_the_results": {"notes": ["The direction of the lowest principal value lies 2° from the normal to b and c.", "The conductivity would be 39% higher without four-phonon scattering, and 3% lower in the relaxation-time approximation. The rise without four-phonon scattering is more than those collisions' share suggests, partly since it rests on modes with little other scattering, which are sampled coarsely.", "Our own correction for the longest sound waves, which phono3py's mesh samples poorly, gives 7% of the conductivity.", "By the fitted force constants, the lowest optical mode at Γ is 69 cm⁻¹, moving the atoms mostly along b, with 99% of its kinetic energy on Ag (55% on Ag1 and 44% on Ag2); and the lowest mode of the waves that double the cell, at q = (0, 0, 1/2), is 34 cm⁻¹, moving the atoms mostly along a, with 36% of its kinetic energy on O (19% on O2 and 17% on O1), 35% on Cu and 29% on Mn. Under 40 cm⁻¹ the fit can be off by tens of cm⁻¹, and can hide a weak instability. A mode can be low because its atoms are heavy, so these shares needn't show which atom is held most loosely.", "A separate calculation of its harmonic spectrum, by frozen waves, found no imaginary mode at its own wavevectors.", "The remaining notes are on the crystal's structure and ground state.", "The crystal lies 5 meV per atom above another structure of this formula, one from our own calculations in space group C2/m.", "The magnetic order is undecided, since the lowest states are too close to rank with confidence.", "The gap depends on the order: in r²SCAN+U and on the same k-points, another state, with a net moment of 2.0 μB per formula unit, has no gap.", "The crystal has moments on Cu, which has no U, and in our tests on such compounds the gap in r²SCAN+U was typically a third of HSE06's."]}, "run_times": {"this_property": ["Drawing of randomly displaced supercells: 2 s on 4 vCPUs (AMD EPYC).", "r²SCAN+U single point, 90 runs (spin-polarised): from 31 s (48 atoms, 24 k-points) to 7.7 min (80 atoms, 60 k-points) on 16 vCPUs (AMD EPYC), summing to 2.8 h.", "PBEsol+U single point, 4 runs (16 atoms, spin-polarised): from 9 s (30 k-points, light settings) to 16 s (48 k-points) on 4 vCPUs (AMD EPYC), summing to 49 s.", "PBEsol+U single point, 2 runs (16 atoms, spin-polarised): 13 s (192 k-points) and 16 s (240 k-points) on 16 vCPUs (AMD EPYC).", "PBEsol+U search for the lowest filling of the orbitals, 2 runs (16 atoms, 18 k-points, spin-polarised, light settings): 8 to 9 s each on 4 vCPUs (AMD EPYC).", "PBEsol+U relaxation (16 atoms, 96 k-points, spin-polarised, 6 steps): 19 s on 16 vCPUs (AMD EPYC).", "PBEsol+U single point with band energies, 2 runs (16 atoms, 192 k-points, spin-polarised): 18 s (bands at 21 k-points) and 30 s (bands at 211 k-points) on 16 vCPUs (AMD EPYC).", "PBEsol+U DFPT permittivity and Born charges with their ground state (16 atoms, 192 k-points, further k-points of its own for the field's response, spin-polarised): 1.9 min on 16 vCPUs (AMD EPYC).", "phono3py and FourPhonon, phonon Boltzmann transport with three-phonon scattering and randomly sampled four-phonon processes, after a fit of force constants to given forces (8 atoms, 1,377 three-phonon q-points): 6.5 min on 16 vCPUs (AMD EPYC).", "Together these used 47 vCPU-hours."]}}